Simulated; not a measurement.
{"material": "amorphous Al₅₄Si₂₆Hf₂₀ oxynitride with 28% N", "family": "amorphous high-κ oxides", "design": {"base": "Al", "second": "Si", "second_percent": 26, "third": "Hf", "third_percent": 20, "fourth": null, "fourth_percent": 0, "nitrogen": 28}, "nominal_atomic_percent": {"Al": 21.45, "Hf": 7.94, "N": 16.88, "O": 43.4, "Si": 10.33}, "method": "The learned potential PET-MAD-S 1.6 cooled 6 melts of about 101 atoms (starting temperature 3900 to 4200 K) at 85 to 92 K/ps, with its pressure corrected to DFT's, to 45% of their starting temperature, and then to 300 K in a few ps. r²SCAN+rVV10 then relaxed each glass's atoms and volume at 0 K. Springs kept the hot anions from pairing. So fast a quench leaves more disorder than a real glass has, and the composition may really crystallise or unmix. VASP then calculated the cells in r²SCAN+rVV10 at one k-point, without spin. A cell counts as relaxed if no force is over 0.15 eV/Å. A learned potential proposes how the ions follow a strain or a field, and directions in which it slides are pinned. That can leave one cell's modulus a fifth too high. The moduli are Voigt's averages, an upper bound. Neighbours are counted within 1.32 times the cation's usual distance to its three nearest anions, and their means are over the cations. The mean bond length averages each kind of bond's median. The formation energy is from the elements' crystals and molecules, whose runs had their own cutoff and k-meshes, with no correction. The electrons' responses are plain r²SCAN's. The spectrum is of independent electrons on a finer mesh, with the empty bands raised by HSE06's shift. Tauc's line is fitted where α is 30,000 to 200,000 per cm, and no gap is given where it ends well below the cells' lowest transitions. The index is at 633 nm, from ε∞ in a finite field, with that spectrum's dispersion.", "check_against_measurements": {"summary": "Against measurements on dense films and bulk glasses of oxides and oxynitrides, this method's mean error, and its root-mean-square error in a change, were: density 1% low and 5% (45 cases); Young's modulus 18% low and 21% (29 cases); index 1% high and 3% (34 cases); dielectric constant κ 3% low and 37% (76 cases); Tauc gap 13% low and 23% (31 cases, and 1 with no value). Over amorphous materials of all sorts, they were 1% high and 2% for 50 bond lengths, and 1% high and 13% for 53 coordination numbers. No formation energy or thermal conductivity was compared.", "properties": {"density": {"bar": "met", "least_change_taken_as_resolved": "12%"}, "Young's modulus": {"bar": "missed, with an error in a change of 21% (23% among films), against a bar of 11% and 64% for predicting no change", "least_change_taken_as_resolved": "26%"}, "refractive index": {"bar": "missed, with an error in a change of 4.1% among films, against a bar of 3.5% and 19% for predicting no change", "least_change_taken_as_resolved": "7%"}, "dielectric constant κ": {"bar": "missed, with an error in a change of 37% (45% among films), against a bar of 15% and 90% for predicting no change", "least_change_taken_as_resolved": "57%"}, "Tauc gap": {"bar": "missed, with an error in a change of 23%, against a bar of 9% and 39% for predicting no change", "least_change_taken_as_resolved": "26%"}, "mean bond length": {"bar": "missed, with an error in a change of 2.7% among films, against a bar of 2% and 22% for predicting no change", "least_change_taken_as_resolved": "4%"}, "mean coordination number": {"bar": "missed, with an error in a change of 13% (15% among films), against a bar of 10% and 69% for predicting no change", "least_change_taken_as_resolved": "17%"}}}, "density_g_per_cm3": {"mean": 4.596, "standard_error": 0.086, "cells": 6}, "youngs_modulus_gpa": {"mean": 161.323, "standard_error": 6.546, "cells": 6}, "refractive_index": {"mean": 1.866, "standard_error": 0.019, "cells": 4}, "static_dielectric_constant": {"mean": 10.479, "standard_error": 0.882, "cells": 4}, "tauc_gap_ev": {"mean": 4.743, "standard_error": 0.115, "cells": 4}, "mean_coordination": {"mean": 4.704, "standard_error": 0.037, "cells": 6}, "mean_bond_length_angstrom": {"mean": 1.885, "standard_error": 0.004, "cells": 6}, "formation_energy_ev_per_atom": {"mean": -2.653, "standard_error": 0.012, "cells": 6}, "reuss_lower_bound_on_youngs_modulus_gpa": 152.889, "neighbours": {"Al": {"N": {"number": 1.285, "median_distance_angstrom": 1.868}, "O": {"number": 3.162, "median_distance_angstrom": 1.823}}, "Hf": {"N": {"number": 1.938, "median_distance_angstrom": 2.163}, "O": {"number": 4.292, "median_distance_angstrom": 2.156}}, "N": {"Al": {"number": 1.637, "median_distance_angstrom": 1.868}, "Hf": {"number": 0.912, "median_distance_angstrom": 2.163}, "Si": {"number": 1.0, "median_distance_angstrom": 1.708}}, "O": {"Al": {"number": 1.569, "median_distance_angstrom": 1.823}, "Hf": {"number": 0.786, "median_distance_angstrom": 2.156}, "Si": {"number": 0.573, "median_distance_angstrom": 1.652}}, "Si": {"N": {"number": 1.645, "median_distance_angstrom": 1.708}, "O": {"number": 2.419, "median_distance_angstrom": 1.652}}}, "spectrum": {"note": "Near and below the gap it includes the defect states that so fast a quench leaves.", "photon_energy_ev": [3.7, 4.2, 4.7, 5.2, 5.7, 6.2, 6.7, 7.2, 7.7], "epsilon_2": [0.0, 0.004, 0.027, 0.178, 0.461, 0.991, 1.511, 1.876, 2.422]}, "notes_on_the_results": {"remarks": ["HSE06's highest filled and lowest empty levels at Γ, which may be a defect's, lie 4.21, 4.75, 4.00, 4.45 eV apart in the cells. It puts the six levels on each side of the gap 0.98 eV further apart, on average, than r²SCAN does.", "Tauc's line is fitted to the cells' mean r²SCAN spectrum of independent electrons, raised by that much, where α is 30,000 to 200,000 cm⁻¹. α first reaches 10,000 cm⁻¹ at 4.90 eV and 100,000 cm⁻¹ at 6.00 eV.", "The cells' own indices are 1.844, 1.912, 1.828, 1.878, and those cells' mean density is 4.552 g/cm³."]}, "run_times": ["melt and quench on the learned potential PET-MAD-S 1.6 (with VASP's single points, to correct its pressure), 6 runs (98 to 103 atoms): 7,643 to 10,694 s each on 4 vCPUs (AMD EPYC).", "r²SCAN+rVV10 relaxation in VASP, 6 runs (98 to 103 atoms): 218 to 597 s each on 16 vCPUs (AMD EPYC, Intel Xeon).", "r²SCAN response to a field in VASP, 4 runs (98 to 103 atoms): 652 to 1,849 s each on 16 vCPUs (AMD EPYC, Intel Xeon).", "r²SCAN+rVV10 force constants in VASP, 4 runs (98 to 103 atoms): 373 to 553 s each on 16 vCPUs (AMD EPYC, Intel Xeon).", "r²SCAN+rVV10 elastic constants in VASP, 6 runs (98 to 103 atoms): 556 to 923 s each on 16 vCPUs (AMD EPYC, Intel Xeon).", "HSE06 levels in VASP, 4 runs (98 to 103 atoms): 104 to 179 s each on 16 vCPUs (AMD EPYC, Intel Xeon).", "r²SCAN optical spectrum in VASP, 4 runs (98 to 103 atoms): 537 to 687 s each on 16 vCPUs (AMD EPYC)."]}